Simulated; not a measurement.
{"formula": "Ti3Te4", "space_group": "C2/m", "property": "core-level shift in X-ray photoemission", "of": {"line": "Ti 2p", "reference": "titanium, in space group 194"}, "method": {"name": "r²SCAN without spin–orbit coupling, with a core electron lifted to the Fermi level on one atom in a supercell of 42 atoms, and the valence electrons relaxed (ΔSCF). Our own script subtracts the reference crystal's result", "program": "VASP 6.6.1", "known_error": "Our only tests on magnets were ten lines of Fe, Co, Ni, NiO, Co₃Sn₂S₂, CuBi₂O₄ and VN (to which r²SCAN gives moments), of which divalent Cu's lay 1.5 eV below the measured one, and the others from 0.7 below to 0.4 above, while in ionic oxides without moments most lines were about 1 eV too high."}, "notes": ["The sites of Ti are numbered as the structure lists them, and a value without a site is the mean over its atoms.", "A positive shift is a higher binding energy than the reference's. The initial-state part is from the level's depth in the ground state, and the screening part is positive where the hole is screened less well than in the reference. Satellites, vibrations and surfaces are left out.", "The level's depth is from the crystal's own cell, and the screening part from two runs of the supercell with the same settings, with the hole and without. There the hole's atom is a species of its own, and the others may have softer PAW files.", "The reference was calculated at its measured structure.", "The remaining notes are on the crystal's structure and ground state.", "r²SCAN+rVV10 can give a metal moments that are too large, or that the real one lacks, and can choose the wrong order."], "structure": {"cell": {"a": 14.508, "b": 3.856, "c": 6.979, "beta": 117.91}, "sites": [["Ti", "2a", 0, 0, 0], ["Ti", "4i", 0.2506, 0, 0.2981], ["Te", "4i", 0.1092, 0, 0.4517], ["Te", "4i", 0.3634, 0, 0.0308]], "relaxed_in": "r²SCAN+rVV10", "starting_structure": "a calculated one from the Materials Project"}, "values": {"binding_energy_from_the_fermi_level_eV": 453.16, "binding_energy_shift_eV": -0.64, "initial_state_part_eV": 0.4, "screening_part_eV": -1.04, "binding_energy_from_the_fermi_level_by_site_eV": {"Ti1": 452.7, "Ti2": 453.39}, "binding_energy_shift_by_site_eV": {"Ti1": -1.1, "Ti2": -0.41}, "initial_state_part_by_site_eV": {"Ti1": 0.1, "Ti2": 0.55}, "screening_part_by_site_eV": {"Ti1": -1.21, "Ti2": -0.96}, "counted_from": "the Fermi level", "reference_counted_from": "the Fermi level"}, "ground_state": {"method": "r²SCAN+rVV10", "program": "our DFT code", "energy_above_hull_meV_per_atom": 0, "magnetic_order": "ferrimagnetic"}, "notes_on_the_results": {"notes": ["The spins were started in the crystal's ferrimagnetic order. The reference, titanium, is calculated with no moments allowed, so any shift includes what the moments themselves do. The calculated moment on Ti, if it is real, would split the line into a multiplet. That is left out, since the level is averaged over both spins, so a spectrum's tallest peak may lie elsewhere. The hole changes its atom's valence moment from 0.9 to 2.5 μB at Ti1 and from 0.7 to 2.3 μB at Ti2. A real line then has satellites, and this is the energy of its best screened part.", "The remaining notes are on the crystal's structure and ground state.", "Spin–orbit coupling takes the ground state's density of states at the Fermi level from 0.54 to 0.69 per eV per atom."]}, "run_times": {"this_property": ["VASP, r²SCAN ground state with its core levels, 2 runs: 37 s (2 atoms, 6,776 k-points) and 10 min (7 atoms, 512 k-points, spin-polarised) on 16 vCPUs (AMD EPYC).", "VASP, r²SCAN ΔSCF core-level binding energy from a ground state and a core-hole run, 3 runs: from 8.3 min (36 atoms, 4×4×4 k-mesh) to 58 min (42 atoms, 32 k-points, spin-polarised) on 16 vCPUs (AMD EPYC), summing to 1.9 h.", "Together these used 34 vCPU-hours.", "Its runs, timed or not, include those on its reference."]}}